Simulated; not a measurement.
{"title": "The residual resistivity of CoSi2 (fluorite) with Zn on sites of Co, 5.8 for each 100 of all its sites, which is 17% of its Co sites", "composition, at.%": {"Co": 27.5, "Si": 66.7, "Zn": 5.8}, "the perfect crystal": "CoSi2 (fluorite), Fm-3m (225)", "series": ["The residual resistivity of CoSi2 (fluorite) with Zn on sites of Co", "The residual resistivity of CoSi2 (fluorite) with defects, about 6 for each 100 of all the crystal's sites", "The residual resistivity of silicides with Zn on sites of the other element, about 6 for each 100 of all the crystal's sites"], "method": "The Kubo–Greenwood formula, summed by our own script on the levels and velocities of plane-wave PAW DFT in VASP 6.6.1, in r²SCAN, PBEsol and LDA, all on structures that PBEsol relaxed at 400 eV on 2×2×2 k-points. Each method has one self-consistent run on each cell, on 8 other inequivalent k-points, at 400 eV, with a Gaussian smearing of 0.1 eV and the PBE PAW datasets Si, Co and Zn. These cells have no spin, since PBEsol, begun with parallel moments, had kept none over 0.15 μB by the end of its relaxation, though its iterations can lose weak ones. A periodic cell conducts perfectly by itself, so each one's conductivity, as a mean over directions, was summed with an added scattering rate η of 0.1 to 0.5 eV (a Lorentzian's half width), and fitted to 1/(ρ + aη) + cη. The result is the cells' mean ρ, and the extrapolation is our own. The atoms are at rest, so it leaves out phonons, as well as grain boundaries, surfaces, spin–orbit coupling and localisation beyond the cell.", "structures found by": "Three supercells of different shapes each had 69 Co and 138 Si sites. In each, 12 random Co atoms were replaced by Zn. Each cell was shaken and relaxed on the learned potential PET-MAD, and PBEsol then relaxed its atoms and its cell. The disorder is frozen in, and wasn't annealed. We didn't calculate whether the crystal would hold so much, or would hold it in this form, so a real film may instead have other defects, clusters or a second phase.", "our tests": "We compared about 680 of our results with about 3 defects for each 100 sites, in PBEsol, with the dilute limit by another method and program, which they needn't match exactly. In hosts with ample carriers, about 530 defects with no spin gave a median of 0.99 times that limit, with four fifths between 0.78 and 1.22 times, and all between 0.3 and 2.5. Another 70 weak scatterers, whose limit is under 5 µΩ·cm, gave 0.8 to 2.3 times, and 34 that were run with spin 0.2 to 1.9. In semimetals and other hosts with few carriers, 46 gave 0.1 to 3.3 times. That leaves out the cases that we call unresolved and ten whose guests lay in another place, and no larger amount was compared. The functionals share these errors, so their spread is no bound on them.", "lab check": "This method narrowly passed its lab check on crystals. r²SCAN (or PBEsol, for three with moments) was off by a factor of 1.32 on average, where our limit for passing is 1.35, against the measured residual resistivities of 21 crystals with 2 to 26% of vacancies or solutes. It gave 0.6 to 1.3 times the measured value, but 3.5 times for one nitride whose perfect crystal is unstable. It put in the right order all ten pairs that differ only in amount, and whose measured values differ by over 20%. None had interstitials or exchanged atoms, and none was of NiAl, TiN, Ru, Mo, Rh or Ir.", "doubts": ["Some of these results are doubtful; see the notes after them."], "results": {"r²SCAN": {"the residual resistivity, in µΩ·cm": 20.2, "the same from each cell alone, µΩ·cm": [23.9, 22.8, 13.8], "the same from η of 0.2 to 0.6 eV, µΩ·cm": 24.7, "the same for the perfect crystal, which should give zero, µΩ·cm": 0.3, "states at the Fermi level, per eV and atom": 0.18, "the perfect crystal's states there": 0.31}, "PBEsol": {"the residual resistivity, in µΩ·cm": 19.3, "the same from each cell alone, µΩ·cm": [24.0, 20.3, 13.7], "the same from η of 0.2 to 0.6 eV, µΩ·cm": 23.8, "the same for the perfect crystal, which should give zero, µΩ·cm": 0.4, "states at the Fermi level, per eV and atom": 0.21, "the perfect crystal's states there": 0.34}, "LDA": {"the residual resistivity, in µΩ·cm": 19.4, "the same from each cell alone, µΩ·cm": [24.3, 19.8, 14.0], "the same from η of 0.2 to 0.6 eV, µΩ·cm": 23.8, "the same for the perfect crystal, which should give zero, µΩ·cm": 0.4, "states at the Fermi level, per eV and atom": 0.22, "the perfect crystal's states there": 0.34}}, "the methods' range, as % of their mean": 5, "the resistivity over the number of defects for each 100 of all the sites, µΩ·cm": {"r²SCAN": 3.5, "PBEsol": 3.3, "LDA": 3.3}, "each element's rough share of the states at the Fermi level within the atoms' spheres, in r²SCAN, %": {"Co": 67, "Si": 28, "Zn": 5}, "the relaxed cells, in PBEsol": {"density, g/cm³": 4.97, "the perfect crystal's density, g/cm³": 5.09, "swelling over the perfect crystal with as many sites, % by volume (unsure by 0.5 points or more)": 3.5, "the largest principal strain of any cell against the perfect crystal, at equal volumes, % (unsure by up to 2 points)": 0.4, "rms move of the atoms from their sites, Å": 0.1, "shortest and typical distance from an atom of the first element to the nearest of the second, Å": {"Zn–Zn": [3.72, 3.8], "Zn–Co": [3.73, 3.77], "Zn–Si": [2.38, 2.4], "Co–Co": [3.76, 3.78], "Co–Si": [2.2, 2.26], "Si–Si": [2.52, 2.59]}}, "the first cell": {"vectors, Å": [[5.396, -8.068, 8.045], [-10.782, -8.056, -2.676], [8.111, -8.075, -10.745]], "atoms, Å": [["Si", 1.31, -14.7, -9.5], ["Si", 4.07, -12.1, -6.71], ["Si", 4.0, -12.13, -9.33], ["Si", 6.84, -9.54, -6.67], ["Si", 6.94, -9.44, -9.43], ["Si", -1.23, -14.88, -9.38], ["Si", 1.39, -17.67, -6.74], ["Si", 4.1, -14.79, -4.01], ["Si", 4.17, -14.71, -6.62], ["Si", 6.77, -12.15, -4.06], ["Si", 6.77, -12.14, -6.7], ["Si", -1.36, -17.6, -6.79], ["Si", -1.3, -17.52, -9.43], ["Si", 1.4, -14.61, -6.72], ["Si", 4.09, -17.44, -4.01], ["Si", 6.72, -14.81, -1.36], ["Si", 6.76, -14.79, -4.04], ["Si", 9.47, -12.12, -1.38], ["Si", 9.46, -12.15, -4.07], ["Si", 1.49, -17.54, -3.93], ["Si", 6.71, -17.46, -1.36], ["Si", 3.87, -6.74, -6.74], ["Si", 9.34, -14.7, -1.47], ["Si", 1.4, -20.0, -1.37], ["Si", 1.3, -20.11, -4.14], ["Si", 4.07, -17.44, -1.36], ["Si", -1.23, -11.98, -9.36], ["Si", 1.34, -9.39, -6.74], ["Si", -1.29, -14.78, -6.83], ["Si", 1.42, -12.07, -4.06], ["Si", 1.4, -12.04, -6.72], ["Si", 3.97, -9.52, -4.1], ["Si", 3.97, -9.5, -6.65], ["Si", -3.97, -14.88, -6.73], ["Si", -3.93, -14.87, -9.38], ["Si", -1.22, -11.98, -6.79], ["Si", 1.49, -14.7, -3.93], ["Si", 4.02, -12.2, -1.42], ["Si", 4.09, -12.12, -4.04], ["Si", 6.89, -9.46, -1.33], ["Si", 6.81, -9.53, -4.09], ["Si", -1.29, -14.82, -3.86], ["Si", 1.38, -17.42, -1.32], ["Si", 4.05, -14.8, 1.33], ["Si", 4.07, -14.79, -1.34], ["Si", 6.81, -12.2, 1.44], ["Si", 6.83, -12.2, -1.44], ["Si", -1.3, -17.46, -1.3], ["Si", -1.35, -17.56, -3.96], ["Si", 1.38, -14.81, -1.31], ["Si", 6.69, -14.8, 1.33], ["Si", -6.86, -11.99, -6.6], ["Si", 9.36, -12.0, 1.24], ["Si", 1.36, -17.42, 1.32], ["Si", -4.03, -11.9, -6.71], ["Si", -1.26, -9.3, -4.15], ["Si", -1.33, -9.36, -6.73], ["Si", 1.3, -6.71, -4.03], ["Si", -1.13, -12.06, -4.03], ["Si", 1.4, -9.33, -1.42], ["Si", 1.36, -9.39, -4.04], ["Si", 3.93, -6.63, -1.24], ["Si", 3.86, -6.72, -4.0], ["Si", -4.24, -12.08, -4.0], ["Si", -1.33, -14.82, -1.28], ["Si", 1.42, -12.19, 1.43], ["Si", 1.45, -12.18, -1.41], ["Si", 4.0, -9.34, 1.43], ["Si", 3.92, -9.44, -1.29], ["Si", -4.05, -14.8, -1.28], ["Si", -4.05, -14.79, -3.85], ["Si", -1.34, -12.27, -1.31], ["Si", 1.35, -14.79, 1.34], ["Si", 4.04, -12.09, 4.02], ["Si", 3.99, -12.18, 1.42], ["Si", 6.74, -9.42, 4.05], ["Si", 6.83, -9.35, 1.45], ["Si", -1.34, -14.81, 1.36], ["Si", 1.31, -4.02, -4.0], ["Si", -6.78, -9.39, -4.02], ["Si", -1.35, -17.43, 1.35], ["Si", -4.04, -6.68, -4.05], ["Si", -4.14, -9.28, -4.13], ["Si", -1.28, -6.63, -1.42], ["Si", -1.37, -6.68, -4.05], ["Si", 1.34, -4.02, -1.33], ["Si", -4.14, -12.2, -1.24], ["Si", -1.32, -9.42, 1.52], ["Si", -1.28, -9.35, -1.42], ["Si", 1.36, -6.7, 1.35], ["Si", 1.33, -6.69, -1.33], ["Si", -6.79, -12.1, -1.33], ["Si", -6.8, -12.06, -3.99], ["Si", -4.21, -9.41, -1.37], ["Si", -1.43, -12.21, 1.45], ["Si", 1.36, -9.41, 4.03], ["Si", 1.42, -9.33, 1.43], ["Si", 4.04, -6.74, 4.01], ["Si", 4.04, -6.72, 1.39], ["Si", -4.06, -12.16, 1.37], ["Si", -1.35, -14.78, 4.01], ["Si", -4.11, -4.06, -1.42], ["Si", 1.35, -12.08, 4.02], ["Si", 4.14, -9.33, 6.61], ["Si", 4.05, -9.41, 4.02], ["Si", -4.03, -14.79, 3.99], ["Si", -4.04, -14.81, 1.36], ["Si", -1.33, -12.1, 4.05], ["Si", -9.41, -9.4, -4.03], ["Si", -6.73, -6.71, -1.37], ["Si", -6.77, -9.41, -1.37], ["Si", 4.06, -14.66, -9.39], ["Si", -4.12, -6.64, -1.44], ["Si", -1.27, -4.09, 1.41], ["Si", -1.27, -4.07, -1.41], ["Si", -9.39, -9.43, -1.35], ["Si", -4.06, -9.58, 1.37], ["Si", 6.79, -14.8, -6.69], ["Si", -1.25, -6.65, 1.43], ["Si", 9.46, -12.15, -6.73], ["Si", 1.37, -4.04, 1.34], ["Si", 1.29, -17.59, -9.5], ["Si", -4.04, -12.14, 4.01], ["Si", 6.75, -17.47, -4.04], ["Si", -1.32, -9.41, 4.08], ["Si", 9.46, -14.79, -4.08], ["Si", 1.36, -6.72, 4.03], ["Si", 1.38, -20.23, -6.76], ["Si", -6.74, -12.15, 1.34], ["Si", 4.17, -17.57, -6.62], ["Si", 6.77, -20.15, -4.04], ["Si", 3.88, -9.41, -9.44], ["Si", 9.37, -17.39, -4.13], ["Si", 12.17, -14.78, -1.54], ["Si", 12.16, -14.79, -4.1], ["Si", 4.18, -20.07, -4.14], ["Si", -1.2, -14.88, -12.19], ["Si", 1.38, -12.06, -9.42], ["Co", 0.04, -16.14, -10.75], ["Co", 2.74, -13.44, -10.75], ["Co", 0.03, -18.85, -8.07], ["Co", 5.42, -13.45, -8.07], ["Co", 8.12, -10.77, -8.06], ["Co", 2.73, -18.83, -5.37], ["Co", 5.41, -16.13, -5.38], ["Co", 8.11, -13.46, -5.38], ["Co", 5.42, -18.81, -2.71], ["Co", 8.1, -16.12, -2.71], ["Co", 10.8, -13.46, -2.71], ["Co", -2.65, -16.16, -8.05], ["Co", 0.01, -13.43, -8.07], ["Co", 2.72, -10.74, -8.07], ["Co", 2.73, -13.43, -5.38], ["Co", 5.41, -10.75, -5.38], ["Co", 0.04, -18.82, -2.69], ["Co", 2.72, -16.12, -2.68], ["Co", 5.42, -13.44, -2.7], ["Co", 8.12, -10.77, -2.69], ["Co", 5.4, -16.12, -0.01], ["Co", 8.1, -13.44, -0.02], ["Co", -2.66, -10.73, -8.05], ["Co", 0.03, -10.73, -5.38], ["Co", 2.7, -8.07, -5.37], ["Co", -2.67, -16.14, -2.68], ["Co", 0.03, -13.44, -2.68], ["Co", 2.71, -10.75, -2.67], ["Co", 0.02, -16.12, 0.01], ["Co", 2.71, -13.44, 0.0], ["Co", 5.39, -13.44, 2.68], ["Co", 8.1, -10.76, 2.68], ["Co", -5.4, -10.74, -5.37], ["Co", -2.69, -8.05, -5.36], ["Co", -5.41, -13.45, -2.66], ["Co", -0.01, -8.05, -2.69], ["Co", 2.68, -5.37, -2.68], ["Co", -2.7, -13.45, 0.01], ["Co", 2.69, -8.07, 0.01], ["Co", -2.69, -16.13, 2.68], ["Co", 0.0, -13.43, 2.68], ["Co", 2.7, -10.76, 2.67], ["Co", 5.4, -8.09, 2.68], ["Co", 5.39, -10.75, 5.37], ["Co", -8.1, -10.75, -2.68], ["Co", -5.39, -8.05, -2.69], ["Co", -2.7, -5.36, -2.67], ["Co", -5.39, -10.77, -0.01], ["Co", -0.01, -5.38, 0.0], ["Co", -5.39, -13.46, 2.67], ["Co", -2.69, -10.76, 2.69], ["Co", 0.01, -8.06, 2.69], ["Co", 2.69, -5.39, 2.69], ["Co", -2.69, -13.44, 5.37], ["Co", 0.01, -10.75, 5.37], ["Co", 2.7, -8.08, 5.36], ["Co", -5.37, -16.12, 5.37], ["Zn", 5.42, -10.74, -10.75], ["Zn", 2.71, -16.14, -8.05], ["Zn", -2.64, -13.43, -10.77], ["Zn", 5.4, -8.09, -8.09], ["Zn", 0.07, -16.14, -5.38], ["Zn", -5.38, -13.44, -8.05], ["Zn", -2.67, -13.41, -5.34], ["Zn", 5.37, -8.1, -2.66], ["Zn", 5.42, -10.78, 0.02], ["Zn", -2.7, -10.77, -2.71], ["Zn", 0.01, -10.77, 0.01], ["Zn", -2.7, -8.07, 0.01]]}, "notes_on_the_results": {"doubts": ["In r²SCAN, PBEsol and LDA the cells differ so much that the value is over 15% unsure.", "In r²SCAN, PBEsol and LDA a higher range of η moves the value by over 20%."]}, "run_times": ["relaxations with the learned potential PET-MAD, and not DFT, 4 runs (207 atoms): 28 to 48 s each on 4 vCPUs (AMD EPYC, Intel Xeon).", "PBEsol test for moments, in VASP, 4 runs (207 atoms): 1,037 to 2,230 s each on 32 vCPUs (AMD EPYC).", "PBEsol relaxation, in VASP, 4 runs (207 atoms): 724 to 4,077 s each on 32 vCPUs (AMD EPYC, Intel Xeon).", "r²SCAN single point with optical matrix elements, in VASP, 6 runs (207 atoms): 1,661 to 3,855 s each on 32 vCPUs (AMD EPYC, Intel Xeon).", "PBEsol single point with optical matrix elements, in VASP, 6 runs (207 atoms): 1,045 to 3,453 s each on 32 vCPUs (AMD EPYC, Intel Xeon).", "LDA single point with optical matrix elements, in VASP, 6 runs (207 atoms): 1,214 to 2,291 s each on 32 vCPUs (AMD EPYC, Intel Xeon)."]}